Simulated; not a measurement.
{"formula": "NiIrGa2", "space_group": "P4/mmm", "property": "orbital make-up of the electronic states", "method": {"name": "r²SCAN, with Löwdin's projections of the states", "program": "our DFT code", "known_error": "In our tests on 61 crystals, our DFT code and VASP agreed within 0.05 eV on a centre and 1 point on a share nine times in ten, but another choice of orbitals often changes a share by 10 to 60% of itself, and typically moves a centre by 0.1 eV, or by 0.3 for an early metal's d and 0.7 for a metal's p."}, "notes": ["Our DFT code projects the states on free atoms' orbitals, made orthogonal by Löwdin's method, and our own script averages over energy, so counts and shares are approximate.", "A shell's centre is the mean energy of the middle 80% of its filled states, over all its element's atoms, and its marks are the means around their 10% and 90% points. Its count includes its share of the bonds, so a formally empty shell has one too.", "Energies are from the Fermi level, and states are counted down to −12 eV, or −17 for Ga 4s and Ga 4p. A shell may have gaps between its marks, so its centre is a mean and needn't be a level. Weight in a distant band can pull a mark far out, and the centre too.", "Densities of states are of both spins, and are converged to about 5%, except beside narrow peaks and in dips. Those at the Fermi level are averaged over about 0.1 eV, so beside a steep edge they take in its tail.", "The rest of the states lies in shells that aren't named, such as most elements' outer s, or in no orbital, as between the atoms. Most metals' empty p shells aren't projected on, so their neighbours' counts and shares take in part of that weight.", "These states are calculated without spin–orbit coupling, which would split Ir 5d."], "values": {"filled_shells": {"Ni 3d": {"electrons_per_atom": 8.9, "centre_eV": -2.25, "lower_mark_eV": -4.0, "upper_mark_eV": -1.0}, "Ir 5d": {"electrons_per_atom": 8.1, "centre_eV": -3.48, "lower_mark_eV": -6.4, "upper_mark_eV": -1.5}, "Ga 4s": {"electrons_per_atom": 1.0, "centre_eV": -8.32, "lower_mark_eV": -11.2, "upper_mark_eV": -4.5}, "Ga 4p": {"electrons_per_atom": 2.3, "centre_eV": -5.17, "lower_mark_eV": -9.6, "upper_mark_eV": -1.6}}, "states_at_the_fermi_level_per_eV_per_atom": 0.33, "mean_states_per_eV_per_atom_in_ranges_from_the_fermi_level": {"−1.5 to 0 eV": 0.45, "−0.3 to 0 eV": 0.35, "0 to 0.3 eV": 0.36, "0 to 1.5 eV": 0.36}, "shares_at_the_fermi_level_percent": {"Ni 3d": 34, "Ir 5d": 25, "Ga 4p": 24, "Ga 4s": 9, "the rest": 8}, "states_at_the_fermi_level_per_eV_per_atom_of_its_element": {"Ni 3d": 0.45, "Ir 5d": 0.33, "Ga 4s": 0.06, "Ga 4p": 0.16}}, "structure": {"cell": {"a": 2.932, "c": 6.013}, "sites": [["Ni", "1a", 0, 0, 0], ["Ir", "1b", 0, 0, 0.5], ["Ga", "2h", 0.5, 0.5, 0.2338]], "relaxed_in": "r²SCAN", "starting_structure": "a calculated one from the Alexandria database"}, "ground_state": {"method": "r²SCAN", "program": "our DFT code", "energy_above_hull_meV_per_atom": 55, "magnetic_order": "none"}, "notes_on_the_results": {"notes": ["Within 1.5 eV of the Fermi level the density of states, per eV and atom and averaged over about 0.1 eV, is highest (1.01) at the lower end of that range. Within 1.5 eV of the Fermi level it is lowest (0.28) at the upper end of that range."]}, "run_times": {"this_property": ["Our DFT code, r²SCAN single point with density of states (4 atoms, 864 k-points, 5,324-point k-mesh for the density of states): 34 s on 4 vCPUs (Intel Xeon)."]}}